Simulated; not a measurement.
{"formula": "K3U4O12", "space_group": "R-3m", "property": "band gap", "method": {"name": "HSE06, without phonons or spin–orbit coupling", "program": "dft", "known_error": "We have no test on such magnets, and in our tests on four magnetic dioxides of actinides HSE06 missed the measured gap by 0.3 eV on average."}, "notes": ["Whether the gap is direct is judged in the zone of the magnetic cell, which is twice as large as the crystal's primitive cell and folds its bands.", "Spin–orbit coupling, which is left out, splits a partly filled f shell, and may change this gap markedly.", "The remaining notes are on the crystal's structure and ground state.", "The ground state's moments on uranium are the spins alone, without the orbital moments that spin–orbit coupling brings. The real moments on uranium, and their order, may be quite different, or they may vanish.", "r²SCAN+U can choose the wrong magnetic order, or give one to a crystal that really has none.", "With a U, an order of the f orbitals can distort a crystal far more than it really does."], "caution": "The crystal's structure or ground state is in some doubt; see the notes after the results.", "structure": {"cell": {"a": 12.066, "c": 7.417}, "sites": [["K", "9d", 0.5, 0, 0.5], ["U", "3a", 0, 0, 0], ["U", "9e", 0.5, 0, 0], ["O", "18g", 0.2557, 0, 0.5], ["O", "18h", 0.0829, 0.9171, 0.1559]], "relaxed_in": "r²SCAN+U (U = 1 eV on uranium)", "starting_structure": "a calculated one from the Alexandria database"}, "values": {"band_gap_eV": 2.92, "gap_type": "direct", "least_direct_gap_eV": 2.92, "band_gap_with_spin_orbit_eV": null, "sizes_of_the_largest_moments_within_atomic_spheres_μB": {"U": 0.9}}, "ground_state": {"method": "r²SCAN+U", "program": "dft", "energy_above_hull_meV_per_atom": 23, "band_gap_eV": 1.47, "band_gap_with_spin_orbit_eV": 1.2, "magnetic_order": "antiferromagnetic"}, "notes_on_the_results": {"notes": ["HSE06 with spin–orbit coupling isn't set up here for magnets. The change that the coupling makes in r²SCAN+U would leave a gap of 2.65 eV, but what it does to this partly filled shell there needn't hold in HSE06.", "The remaining notes are on the crystal's structure and ground state.", "The crystal's relaxation began in space group Im-3m with 19 atoms in the primitive cell, and didn't keep that symmetry.", "The ground state's band edges weren't searched for again with spin–orbit coupling, so its gap with that may be too wide."]}, "run_times": {"this_property": ["HSE06 single point with band energies, 2 runs (38 atoms, 3×3×3 k-mesh, bands at 3 k-points, spin-polarised): 4.2 to 9.8 min each on 32 vCPUs.", "PBEsol+U single point, 2 runs (38 atoms, 4 k-points, spin-polarised): 42 s each on 4 vCPUs (Intel Xeon).", "PBEsol+U search for the lowest filling of the orbitals (38 atoms, 4 k-points, spin-polarised, light settings): 1.8 min on 4 vCPUs (Intel Xeon).", "Together these used 7.7 vCPU-hours."]}}